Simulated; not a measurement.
{"material": "amorphous Ga₀.₇Zr₀.₃O₁.₆₅ on SiGe", "family": "amorphous insulators on silicon, germanium and other cubic channels", "design": {"channel": "SiGe", "host": "Ga", "guest": "Zr", "share": 0.3, "nitrogen": 0}, "what": "one periodic stack of amorphous Ga₀.₇Zr₀.₃O₁.₆₅ and SiGe(001), with two interfaces", "formula": "Ga34Zr15Ge44O97Si44", "method": "A stack is periodic, with two abrupt interfaces on SiGe(001), and has no native oxide, interlayer, hydrogen or fixed charge. The insulator has just enough extra anions to take the electrons of the faces' cut bonds. The channel is an unstrained, ordered cell of eight atoms, and not a random alloy. The insulator was melted and quenched between the faces by the learned potential PET-MAD, with every mass set to 25 u, under restraints that keep the channel whole, its back bonds free of anions, the anions apart and the film unpolarised. Then r²SCAN relaxed it for up to about eight steps at one k-point, with the channel's inner planes held, and lined up the two sides by the potentials at their atoms. The insulator's edges are medians over 6 cells of the glass alone, which PET-MAD quenched and r²SCAN relaxed. They are from PBE0 with 1/ε∞ of exact exchange, in one snapshot of PET-MAD's zero-point and 300 K vibrations. The channel's edges are HSE06's at r²SCAN's lattice, with the valence edge raised as spin–orbit coupling raises r²SCAN's. The code is our DFT code, but for the channel's lattice and spin–orbit shift and the glass's ε∞, which are VASP's.", "check_against_measurements": {"summary": "This method failed its check, against internal photoemission from one group on 12 channels and photoemission from seven groups on silicon. Between channels, a change in the insulator's conduction edge over the channel's valence edge was 0.68 eV off (root mean square), where 0.5 was allowed and predicting no change gives 0.70. A change of insulator was 0.69 eV off for electrons, against 0.64, and 0.87 for holes, against 0.92. Without silica, both were about twice as far off as predicting no change. Against internal photoemission, the conduction edges of insulators other than silica lay 0.5 eV too low on silicon, on average, and 0.5 eV too high on germanium. Barriers for holes were 0.7 eV too high on average, and Al₂O₃'s and HfO₂'s on silicon 0.9 to 2.3 eV too high. Nine of the alloy channels weren't compared, SiGe among them. The channel's gap, which the barrier for electrons subtracts, is unchecked, as are the density, the permittivity and the bonds.", "properties": {}}, "caveats": ["The potential feels no long-range field, and it sets where the ions near the interface end up, and so the interface's dipole. Melting eight pairs again in r²SCAN moved their mean barriers by up to 0.7 eV, and the standard errors leave that out.", "A stack has a gap if r²SCAN gives it over 0.3 eV at its one k-point. The others are averaged in, and the mean is unsound if they are the majority.", "By our own rule, a cell is partly crystallised if its cations' strongest Bragg peak is over half a perfect crystal's. Glassy ones have 0.15 to 0.4 of it, and some lie between.", "The hybrid's gaps of these glasses can miss those of real films by about 2 eV either way. Silica's is 9.9 eV against a measured 8.9 (Afanas'ev and Stesmans, 2000)."], "this_stack": {"electron_barrier_ev": 0.444, "hole_barrier_ev": 3.981, "r2scan_gap_at_one_k_point_ev": 0.853}, "mean_of_all_stacks": {"electron_barrier_ev": 0.588, "hole_barrier_ev": 3.833, "percent_with_a_gap": 100.0}, "partly_crystallised": false, "strongest_bragg_peak_of_the_cations": 0.262, "mean_atom_of_the_channel_faces": {"bonds_to_insulator_anions": 2.0, "bonds_to_insulator_cations": 0.0, "bonds_along_the_face": 0.0, "share_with_under_four_bonds": 0.0}, "largest_force_left_ev_angstrom": 0.94, "quench_ps": 15.0, "structure_from_learned_potential": {"lattice_angstrom": [[11.106, 0.0, 0.0], [0.0, 11.106, 0.0], [0.0, 0.0, 32.198]], "sites_fractional": [["Si", 0.0387, 0.0278, 0.4327], ["Ge", 0.2386, 0.2447, 0.4298], ["Si", 0.9846, 0.4806, 0.4264], ["Ge", 0.2732, 0.7655, 0.4355], ["Si", 0.479, 0.9768, 0.4317], ["Ge", 0.7801, 0.2717, 0.4331], ["Si", 0.5444, 0.5279, 0.4376], ["Ge", 0.7426, 0.7533, 0.4335], ["Si", 0.1208, 0.374, 0.3848], ["Ge", 0.3829, 0.1259, 0.3892], ["Si", 0.1294, 0.8776, 0.3903], ["Ge", 0.3894, 0.6204, 0.393], ["Si", 0.628, 0.3801, 0.3914], ["Ge", 0.8881, 0.1233, 0.3898], ["Si", 0.6194, 0.8775, 0.3882], ["Ge", 0.88, 0.6314, 0.3887], ["Si", 0.0022, 0.2481, 0.3436], ["Ge", 0.2509, 0.003, 0.3456], ["Si", 0.0067, 0.7535, 0.3464], ["Ge", 0.2519, 0.5045, 0.3468], ["Si", 0.507, 0.2531, 0.3471], ["Ge", 0.7488, 0.0035, 0.3469], ["Si", 0.5029, 0.7482, 0.3458], ["Ge", 0.7487, 0.5045, 0.3459], ["Si", 0.1223, 0.125, 0.3018], ["Ge", 0.3778, 0.375, 0.3018], ["Si", 0.1223, 0.625, 0.3018], ["Ge", 0.3778, 0.875, 0.3018], ["Si", 0.6223, 0.125, 0.3018], ["Ge", 0.8778, 0.375, 0.3018], ["Si", 0.6223, 0.625, 0.3018], ["Ge", 0.8778, 0.875, 0.3018], ["Si", 0.0027, 0.0, 0.2587], ["Ge", 0.2472, 0.25, 0.2587], ["Si", 0.0027, 0.5, 0.2587], ["Ge", 0.2472, 0.75, 0.2587], ["Si", 0.5027, 0.0, 0.2587], ["Ge", 0.7472, 0.25, 0.2587], ["Si", 0.5027, 0.5, 0.2587], ["Ge", 0.7472, 0.75, 0.2587], ["Si", 0.1223, 0.375, 0.2156], ["Ge", 0.3778, 0.125, 0.2156], ["Si", 0.1223, 0.875, 0.2156], ["Ge", 0.3778, 0.625, 0.2156], ["Si", 0.6223, 0.375, 0.2156], ["Ge", 0.8778, 0.125, 0.2156], ["Si", 0.6223, 0.875, 0.2156], ["Ge", 0.8778, 0.625, 0.2156], ["Si", 0.0027, 0.25, 0.1725], ["Ge", 0.2472, 0.0, 0.1725], ["Si", 0.0027, 0.75, 0.1725], ["Ge", 0.2472, 0.5, 0.1725], ["Si", 0.5027, 0.25, 0.1725], ["Ge", 0.7472, 0.0, 0.1725], ["Si", 0.5027, 0.75, 0.1725], ["Ge", 0.7472, 0.5, 0.1725], ["Si", 0.1223, 0.125, 0.1293], ["Ge", 0.3778, 0.375, 0.1293], ["Si", 0.1223, 0.625, 0.1293], ["Ge", 0.3778, 0.875, 0.1293], ["Si", 0.6223, 0.125, 0.1293], ["Ge", 0.8778, 0.375, 0.1293], ["Si", 0.6223, 0.625, 0.1293], ["Ge", 0.8778, 0.875, 0.1293], ["Si", 0.0028, 0.0011, 0.0871], ["Ge", 0.2441, 0.2522, 0.0844], ["Si", 0.9982, 0.5055, 0.0846], ["Ge", 0.2524, 0.7461, 0.0859], ["Si", 0.5014, 0.0003, 0.0853], ["Ge", 0.7463, 0.2501, 0.0904], ["Si", 0.4998, 0.5037, 0.0855], ["Ge", 0.7455, 0.7497, 0.0831], ["Si", 0.1151, 0.3774, 0.0418], ["Ge", 0.3765, 0.1269, 0.0421], ["Si", 0.1246, 0.8756, 0.0459], ["Ge", 0.3817, 0.626, 0.0388], ["Si", 0.6235, 0.3709, 0.0483], ["Ge", 0.875, 0.1301, 0.0488], ["Si", 0.6168, 0.875, 0.04], ["Ge", 0.8796, 0.6328, 0.0373], ["Si", 0.9736, 0.2639, 0.0031], ["Ge", 0.2602, 0.9841, 0.9991], ["Si", 0.0305, 0.7479, 0.9981], ["Ge", 0.2237, 0.52, 0.9976], ["Si", 0.5253, 0.233, 0.0046], ["Ge", 0.735, 0.0264, 0.0032], ["Si", 0.4767, 0.776, 0.9943], ["Ge", 0.7636, 0.4687, 0.0019], ["O", 0.647, 0.2293, 0.8944], ["O", 0.5257, 0.1725, 0.7336], ["O", 0.7743, 0.1906, 0.6947], ["O", 0.6028, 0.8937, 0.5559], ["O", 0.2048, 0.6526, 0.5742], ["O", 0.3276, 0.0351, 0.7012], ["Ga", 0.3726, 0.706, 0.6828], ["Ga", 0.3375, 0.7492, 0.5771], ["Ga", 0.2993, 0.5266, 0.8039], ["O", 0.4485, 0.4997, 0.8913], ["O", 0.1635, 0.9584, 0.7758], ["O", 0.7257, 0.1611, 0.6129], ["O", 0.8029, 0.032, 0.5494], ["Ga", 0.3138, 0.4507, 0.7071], ["O", 0.6333, 0.0193, 0.839], ["O", 0.241, 0.6987, 0.8028], ["O", 0.9371, 0.3378, 0.7476], ["Ga", 0.5434, 0.5615, 0.8484], ["O", 0.6202, 0.1327, 0.9873], ["Ga", 0.9536, 0.7353, 0.6829], ["O", 0.929, 0.9626, 0.8069], ["O", 0.5233, 0.7321, 0.9493], ["Ga", 0.7847, 0.0434, 0.8134], ["O", 0.6622, 0.3678, 0.5599], ["O", 0.6595, 0.4494, 0.8593], ["Ga", 0.2739, 0.2946, 0.5301], ["O", 0.4599, 0.4161, 0.7343], ["O", 0.4093, 0.1725, 0.8872], ["Zr", 0.4812, 0.0156, 0.5311], ["O", 0.3789, 0.1588, 0.6325], ["Zr", 0.3835, 0.9583, 0.6448], ["O", 0.5499, 0.2908, 0.6603], ["O", 0.3075, 0.7108, 0.8932], ["O", 0.1221, 0.6415, 0.9854], ["O", 0.2849, 0.295, 0.6911], ["O", 0.9843, 0.0334, 0.8822], ["Ga", 0.8665, 0.6532, 0.5658], ["O", 0.2322, 0.5186, 0.7508], ["Ga", 0.3074, 0.9238, 0.7457], ["O", 0.2051, 0.0162, 0.9472], ["Zr", 0.119, 0.6091, 0.5153], ["O", 0.2814, 0.5636, 0.6667], ["Ga", 0.0303, 0.5615, 0.8309], ["O", 0.5646, 0.1527, 0.557], ["Ga", 0.0123, 0.195, 0.7311], ["O", 0.0678, 0.9476, 0.5576], ["Zr", 0.5313, 0.4756, 0.5433], ["O", 0.4779, 0.8537, 0.6891], ["O", 0.2158, 0.9276, 0.8612], ["O", 0.5945, 0.2409, 0.8045], ["Zr", 0.1291, 0.5852, 0.6287], ["Ga", 0.6147, 0.7361, 0.5716], ["O", 0.8447, 0.8183, 0.5821], ["O", 0.2367, 0.7153, 0.4866], ["O", 0.9848, 0.9709, 0.4741], ["O", 0.9714, 0.7121, 0.5244], ["O", 0.8872, 0.3879, 0.4463], ["Ga", 0.9588, 0.3052, 0.8054], ["O", 0.8366, 0.3899, 0.6681], ["O", 0.0268, 0.7869, 0.7308], ["Ga", 0.0396, 0.9336, 0.6147], ["Ga", 0.7002, 0.2946, 0.8423], ["O", 0.048, 0.2095, 0.6748], ["O", 0.9386, 0.0446, 0.726], ["Ga", 0.5535, 0.0877, 0.8829], ["O", 0.8125, 0.0063, 0.9563], ["O", 0.6364, 0.6373, 0.4477], ["Ga", 0.3255, 0.2281, 0.8401], ["O", 0.8088, 0.6686, 0.6977], ["O", 0.0259, 0.5765, 0.6834], ["Zr", 0.8916, 0.5001, 0.7193], ["Ga", 0.5641, 0.5515, 0.741], ["O", 0.4525, 0.9551, 0.9012], ["Ga", 0.7708, 0.04, 0.715], ["Ga", 0.1464, 0.6721, 0.753], ["Zr", 0.199, 0.2222, 0.6371], ["O", 0.5389, 0.0336, 0.4731], ["O", 0.7019, 0.4547, 0.7326], ["O", 0.6475, 0.7755, 0.6263], ["Ga", 0.0083, 0.9265, 0.7573], ["O", 0.5159, 0.618, 0.69], ["O", 0.0425, 0.7788, 0.6378], ["Zr", 0.0935, 0.0425, 0.8329], ["O", 0.0222, 0.1721, 0.9687], ["Ga", 0.2061, 0.0402, 0.5613], ["Ga", 0.4578, 0.7884, 0.9006], ["Ga", 0.2839, 0.5433, 0.8994], ["Zr", 0.6418, 0.769, 0.688], ["O", 0.71, 0.6119, 0.5551], ["Ga", 0.4218, 0.1939, 0.6909], ["O", 0.9095, 0.2815, 0.5795], ["O", 0.1337, 0.1302, 0.4472], ["O", 0.291, 0.315, 0.4741], ["O", 0.3202, 0.1163, 0.5293], ["O", 0.2528, 0.4687, 0.9474], ["Zr", 0.881, 0.2186, 0.64], ["O", 0.1648, 0.2184, 0.5741], ["O", 0.3834, 0.1401, 0.7952], ["O", 0.3656, 0.3694, 0.8138], ["O", 0.0695, 0.1881, 0.7873], ["O", 0.4466, 0.9095, 0.7807], ["O", 0.2721, 0.7676, 0.7244], ["Zr", 0.572, 0.3855, 0.92], ["O", 0.1333, 0.3992, 0.6241], ["O", 0.946, 0.4251, 0.841], ["Ga", 0.5527, 0.182, 0.615], ["O", 0.0011, 0.8371, 0.9606], ["O", 0.7804, 0.8211, 0.481], ["Zr", 0.9871, 0.0113, 0.9409], ["O", 0.3676, 0.8702, 0.986], ["O", 0.5453, 0.7318, 0.8529], ["O", 0.0596, 0.5496, 0.4611], ["O", 0.697, 0.0129, 0.7647], ["O", 0.8316, 0.2046, 0.8247], ["O", 0.1877, 0.0248, 0.6243], ["O", 0.0046, 0.5787, 0.7714], ["O", 0.5518, 0.0131, 0.6285], ["O", 0.912, 0.0312, 0.6295], ["Zr", 0.8983, 0.8953, 0.5209], ["O", 0.3485, 0.9159, 0.5681], ["Zr", 0.7494, 0.2172, 0.5454], ["Ga", 0.2966, 0.0378, 0.8988], ["O", 0.3948, 0.3765, 0.5579], ["O", 0.4679, 0.5847, 0.7966], ["Ga", 0.1906, 0.7622, 0.8539], ["O", 0.5102, 0.4738, 0.4824], ["O", 0.478, 0.3105, 0.9654], ["O", 0.6814, 0.4768, 0.9545], ["O", 0.3797, 0.882, 0.4508], ["O", 0.0392, 0.7044, 0.8576], ["O", 0.1424, 0.4257, 0.5321], ["Ga", 0.6832, 0.3327, 0.692], ["Ga", 0.4649, 0.2905, 0.7736], ["O", 0.4696, 0.6546, 0.5644], ["O", 0.7464, 0.9207, 0.6779], ["O", 0.193, 0.1633, 0.8649], ["O", 0.3244, 0.7833, 0.6339], ["Ga", 0.5138, 0.7638, 0.795], ["O", 0.1994, 0.5061, 0.851], ["O", 0.8759, 0.3609, 0.9862], ["Zr", 0.7335, 0.9552, 0.6075], ["Ga", 0.5382, 0.0643, 0.7841], ["Ga", 0.0431, 0.3785, 0.5736], ["O", 0.9812, 0.5456, 0.5865], ["O", 0.7522, 0.2264, 0.4847], ["O", 0.6224, 0.7115, 0.7559]]}, "structure_after_r2scan": {"lattice_angstrom": [[11.106, 0.0, 0.0], [0.0, 11.106, 0.0], [0.0, 0.0, 32.198]], "sites_fractional": [["Si", 0.031, 0.0242, 0.4304], ["Ge", 0.2283, 0.2408, 0.4276], ["Si", 0.9847, 0.4816, 0.4223], ["Ge", 0.272, 0.7691, 0.4373], ["Si", 0.4775, 0.9776, 0.4296], ["Ge", 0.7815, 0.279, 0.4302], ["Si", 0.5364, 0.5219, 0.4348], ["Ge", 0.7324, 0.7446, 0.4297], ["Si", 0.1181, 0.3706, 0.3824], ["Ge", 0.3786, 0.1263, 0.3889], ["Si", 0.1283, 0.8749, 0.3908], ["Ge", 0.3827, 0.6216, 0.3937], ["Si", 0.6258, 0.3781, 0.3901], ["Ge", 0.8831, 0.1243, 0.3892], ["Si", 0.6151, 0.8744, 0.3868], ["Ge", 0.8767, 0.6315, 0.3869], ["Si", 0.9991, 0.2452, 0.3423], ["Ge", 0.2489, 0.0005, 0.3453], ["Si", 0.0061, 0.7532, 0.3456], ["Ge", 0.2504, 0.5033, 0.3461], ["Si", 0.505, 0.2511, 0.3462], ["Ge", 0.7465, 0.0017, 0.3461], ["Si", 0.4984, 0.7456, 0.3451], ["Ge", 0.7466, 0.5025, 0.3447], ["Si", 0.1223, 0.125, 0.3018], ["Ge", 0.3778, 0.375, 0.3018], ["Si", 0.1223, 0.625, 0.3018], ["Ge", 0.3778, 0.875, 0.3018], ["Si", 0.6223, 0.125, 0.3018], ["Ge", 0.8778, 0.375, 0.3018], ["Si", 0.6223, 0.625, 0.3018], ["Ge", 0.8778, 0.875, 0.3018], ["Si", 0.0027, 0.0, 0.2587], ["Ge", 0.2472, 0.25, 0.2587], ["Si", 0.0027, 0.5, 0.2587], ["Ge", 0.2472, 0.75, 0.2587], ["Si", 0.5027, 0.0, 0.2587], ["Ge", 0.7472, 0.25, 0.2587], ["Si", 0.5027, 0.5, 0.2587], ["Ge", 0.7472, 0.75, 0.2587], ["Si", 0.1223, 0.375, 0.2156], ["Ge", 0.3778, 0.125, 0.2156], ["Si", 0.1223, 0.875, 0.2156], ["Ge", 0.3778, 0.625, 0.2156], ["Si", 0.6223, 0.375, 0.2156], ["Ge", 0.8778, 0.125, 0.2156], ["Si", 0.6223, 0.875, 0.2156], ["Ge", 0.8778, 0.625, 0.2156], ["Si", 0.0027, 0.25, 0.1725], ["Ge", 0.2472, 0.0, 0.1725], ["Si", 0.0027, 0.75, 0.1725], ["Ge", 0.2472, 0.5, 0.1725], ["Si", 0.5027, 0.25, 0.1725], ["Ge", 0.7472, 0.0, 0.1725], ["Si", 0.5027, 0.75, 0.1725], ["Ge", 0.7472, 0.5, 0.1725], ["Si", 0.1223, 0.125, 0.1293], ["Ge", 0.3778, 0.375, 0.1293], ["Si", 0.1223, 0.625, 0.1293], ["Ge", 0.3778, 0.875, 0.1293], ["Si", 0.6223, 0.125, 0.1293], ["Ge", 0.8778, 0.375, 0.1293], ["Si", 0.6223, 0.625, 0.1293], ["Ge", 0.8778, 0.875, 0.1293], ["Si", 0.0035, 0.9998, 0.0872], ["Ge", 0.2454, 0.2517, 0.0843], ["Si", 0.0005, 0.5033, 0.0845], ["Ge", 0.255, 0.7447, 0.0862], ["Si", 0.5016, 0.0006, 0.0849], ["Ge", 0.748, 0.248, 0.0902], ["Si", 0.5019, 0.5017, 0.0853], ["Ge", 0.7474, 0.7487, 0.0835], ["Si", 0.1174, 0.3755, 0.0406], ["Ge", 0.3776, 0.1282, 0.0405], ["Si", 0.1258, 0.8723, 0.0462], ["Ge", 0.3849, 0.6255, 0.0381], ["Si", 0.6256, 0.3689, 0.0475], ["Ge", 0.8775, 0.1286, 0.0477], ["Si", 0.6211, 0.8757, 0.04], ["Ge", 0.8816, 0.6306, 0.0375], ["Si", 0.9762, 0.2613, 0.002], ["Ge", 0.2647, 0.9765, 0.0004], ["Si", 0.0319, 0.7447, 0.9988], ["Ge", 0.2255, 0.5216, 0.9979], ["Si", 0.529, 0.2328, 0.0029], ["Ge", 0.7362, 0.0262, 0.0021], ["Si", 0.4835, 0.7762, 0.9949], ["Ge", 0.7702, 0.4651, 0.0029], ["O", 0.6294, 0.2391, 0.8883], ["O", 0.5196, 0.1807, 0.7278], ["O", 0.7594, 0.1863, 0.691], ["O", 0.5795, 0.8833, 0.5507], ["O", 0.1797, 0.6442, 0.5716], ["O", 0.3142, 0.036, 0.698], ["Ga", 0.3507, 0.6997, 0.6779], ["Ga", 0.3124, 0.741, 0.5718], ["Ga", 0.3087, 0.5253, 0.8035], ["O", 0.4585, 0.5088, 0.8897], ["O", 0.1539, 0.9536, 0.7735], ["O", 0.7005, 0.148, 0.6084], ["O", 0.7799, 0.023, 0.5446], ["Ga", 0.2943, 0.4457, 0.7049], ["O", 0.6242, 0.0434, 0.8331], ["O", 0.3029, 0.7145, 0.8045], ["O", 0.9223, 0.3484, 0.7417], ["Ga", 0.5594, 0.5645, 0.8465], ["O", 0.6227, 0.1325, 0.9849], ["Ga", 0.9317, 0.7293, 0.6814], ["O", 0.9192, 0.9712, 0.8039], ["O", 0.537, 0.7306, 0.9503], ["Ga", 0.7801, 0.0596, 0.8092], ["O", 0.6355, 0.354, 0.5582], ["O", 0.6772, 0.461, 0.862], ["Ga", 0.2507, 0.2846, 0.5269], ["O", 0.4414, 0.4084, 0.7297], ["O", 0.388, 0.1572, 0.8851], ["Zr", 0.4581, 0.0034, 0.5237], ["O", 0.3532, 0.1509, 0.6272], ["Zr", 0.3596, 0.9518, 0.6394], ["O", 0.5238, 0.2767, 0.6545], ["O", 0.3216, 0.7246, 0.8963], ["O", 0.1251, 0.6421, 0.9832], ["O", 0.2631, 0.2922, 0.6864], ["O", 0.9895, 0.0233, 0.8815], ["Ga", 0.8428, 0.6462, 0.5612], ["O", 0.2389, 0.5298, 0.7506], ["Ga", 0.2948, 0.925, 0.7418], ["O", 0.2079, 0.0063, 0.9476], ["Zr", 0.1044, 0.6044, 0.5107], ["O", 0.2528, 0.5587, 0.6653], ["Ga", 0.0475, 0.5731, 0.8344], ["O", 0.5403, 0.1403, 0.5512], ["Ga", 0.9885, 0.1977, 0.7251], ["O", 0.0486, 0.9361, 0.5547], ["Zr", 0.5087, 0.4655, 0.5405], ["O", 0.4524, 0.8482, 0.6831], ["O", 0.2303, 0.9423, 0.8578], ["O", 0.6159, 0.3002, 0.7919], ["Zr", 0.1043, 0.5803, 0.6257], ["Ga", 0.5894, 0.7262, 0.5672], ["O", 0.8228, 0.8101, 0.5772], ["O", 0.232, 0.7179, 0.4886], ["O", 0.9735, 0.9672, 0.4717], ["O", 0.952, 0.6988, 0.52], ["O", 0.8886, 0.3935, 0.4456], ["Ga", 0.9601, 0.3157, 0.8006], ["O", 0.82, 0.3775, 0.6554], ["O", 0.008, 0.7901, 0.7264], ["Ga", 0.019, 0.9233, 0.6116], ["Ga", 0.6979, 0.3087, 0.8391], ["O", 0.024, 0.2046, 0.6686], ["O", 0.9262, 0.04, 0.7208], ["Ga", 0.5456, 0.095, 0.8806], ["O", 0.8122, 0.0067, 0.9544], ["O", 0.6324, 0.6269, 0.4461], ["Ga", 0.3139, 0.224, 0.8385], ["O", 0.7837, 0.6612, 0.6916], ["O", 0.0036, 0.572, 0.6815], ["Zr", 0.8532, 0.4781, 0.7017], ["Ga", 0.5437, 0.5453, 0.7361], ["O", 0.4705, 0.9523, 0.9014], ["Ga", 0.7612, 0.0321, 0.7099], ["Ga", 0.1402, 0.6746, 0.7483], ["Zr", 0.1763, 0.2182, 0.632], ["O", 0.5387, 0.0399, 0.47], ["O", 0.6746, 0.4463, 0.7202], ["O", 0.6239, 0.7683, 0.6217], ["Ga", 0.9966, 0.9279, 0.755], ["O", 0.4915, 0.6096, 0.6839], ["O", 0.0191, 0.7691, 0.6347], ["Zr", 0.0876, 0.0451, 0.8313], ["O", 0.0251, 0.1687, 0.9673], ["Ga", 0.186, 0.0309, 0.5571], ["Ga", 0.4796, 0.7848, 0.9009], ["Ga", 0.2973, 0.5565, 0.9012], ["Zr", 0.6164, 0.7625, 0.6838], ["O", 0.6861, 0.6023, 0.5514], ["Ga", 0.3987, 0.1892, 0.6872], ["O", 0.8883, 0.2699, 0.5736], ["O", 0.1264, 0.1255, 0.4456], ["O", 0.2726, 0.3156, 0.4723], ["O", 0.2994, 0.1048, 0.5237], ["O", 0.2651, 0.4749, 0.9472], ["Zr", 0.8564, 0.2054, 0.6331], ["O", 0.1461, 0.2067, 0.5694], ["O", 0.4013, 0.1461, 0.7958], ["O", 0.3522, 0.3633, 0.8115], ["O", 0.051, 0.188, 0.7788], ["O", 0.4367, 0.9116, 0.7738], ["O", 0.2552, 0.769, 0.7212], ["Zr", 0.5785, 0.3976, 0.9207], ["O", 0.1108, 0.394, 0.6184], ["O", 0.9631, 0.4329, 0.8377], ["Ga", 0.5261, 0.1726, 0.6084], ["O", 0.9971, 0.8344, 0.9616], ["O", 0.7675, 0.8147, 0.4774], ["Zr", 0.987, 0.0068, 0.9411], ["O", 0.3755, 0.8698, 0.9834], ["O", 0.5443, 0.733, 0.8487], ["O", 0.0693, 0.5572, 0.4534], ["O", 0.6913, 0.0216, 0.7609], ["O", 0.8307, 0.2166, 0.8227], ["O", 0.1646, 0.0168, 0.6213], ["O", 0.0274, 0.6066, 0.7791], ["O", 0.5261, 0.0036, 0.6227], ["O", 0.8878, 0.0181, 0.625], ["Zr", 0.882, 0.8886, 0.5167], ["O", 0.3249, 0.9074, 0.564], ["Zr", 0.7248, 0.2071, 0.54], ["Ga", 0.3091, 0.0138, 0.9029], ["O", 0.3699, 0.3685, 0.555], ["O", 0.48, 0.5589, 0.7957], ["Ga", 0.2194, 0.7732, 0.8525], ["O", 0.4971, 0.4676, 0.4796], ["O", 0.4848, 0.3087, 0.9624], ["O", 0.6891, 0.4838, 0.9552], ["O", 0.3801, 0.8869, 0.454], ["O", 0.067, 0.7226, 0.8571], ["O", 0.1119, 0.4221, 0.5281], ["Ga", 0.6362, 0.2975, 0.696], ["Ga", 0.4638, 0.296, 0.7736], ["O", 0.4444, 0.6449, 0.5604], ["O", 0.719, 0.9145, 0.6746], ["O", 0.1624, 0.1904, 0.8517], ["O", 0.3008, 0.7753, 0.6292], ["Ga", 0.4699, 0.7516, 0.7925], ["O", 0.2146, 0.5258, 0.8516], ["O", 0.8775, 0.3564, 0.9839], ["Zr", 0.7087, 0.9451, 0.6016], ["Ga", 0.5319, 0.0505, 0.7798], ["Ga", 0.011, 0.3807, 0.5697], ["O", 0.9516, 0.54, 0.5861], ["O", 0.7447, 0.2325, 0.4813], ["O", 0.5811, 0.711, 0.7496]]}, "definitions": "The barrier for holes is the channel's valence edge less the insulator's, and that for electrons is the insulator's conduction edge less the channel's. By our own rule, the glass's valence edge passes over one filled level for every 20 anions, which in oxides usually puts it 0.2 to 0.7 eV under the highest, and with nitrogen can put it further. Its conduction edge passes over up to as many empty levels that are spread over fewer than ten atoms.", "run_times": ["r²SCAN and HSE06 on the channel's crystal in our DFT code (8 atoms): 40 s on 16 vCPUs (AMD EPYC).", "melt, quench and vibrations of the glass with PET-MAD, 6 runs (114 atoms): 2,698 to 2,878 s each on 4 vCPUs (AMD EPYC).", "r²SCAN relaxation of the glass in our DFT code, 6 runs (114 atoms): 90 to 799 s each on 16 vCPUs (AMD EPYC, Intel Xeon).", "levels of the glass in our DFT code, once with HSE06 and twice with dielectric-dependent PBE0, 6 runs (114 atoms): 331 to 737 s each on 16 vCPUs (AMD EPYC, Intel Xeon).", "melt and quench of the insulator on the channel with PET-MAD, 10 runs (234 atoms): 567 to 1,895 s each on 16 vCPUs (AMD EPYC, Intel Xeon).", "r²SCAN relaxation of the stack in our DFT code, 10 runs (234 atoms): 192 to 369 s each on 16 vCPUs (AMD EPYC, Intel Xeon)."]}